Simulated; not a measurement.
{"formula": "Ba2ZnOsO6", "space_group": "Fm-3m", "property": "magnetic moments under pressure", "method": {"name": "r²SCAN, from cells of slightly less and more volume with the shape and atoms relaxed, at 0 K", "program": "dft", "known_error": "In our tests of r²SCAN on three strongly magnetic metals, the net moment's fall with pressure was within 12% of the measured one in two of them, but three times too small in YFe₂, and in 29 crystals whose d ln m/d ln V was 1 or more, another meta-GGA found no magnetic order in half, and typically differed by a factor of two in the rest."}, "notes": ["The values leave out spin–orbit coupling.", "The remaining notes are on the crystal's structure and ground state.", "Without a U, r²SCAN can turn an insulating oxide or halide with moments into a metal.", "The magnetic orders were compared without spin–orbit coupling, which is strong on Os, and can change which is lowest.", "r²SCAN can give a metal moments that are too large, or that the real one lacks, and can choose the wrong order."], "caution": "The crystal's structure or ground state is in some doubt; see the notes after the results.", "values": {"log_moment_slope_with_log_volume": 0.04, "hydrostatic_bulk_modulus_GPa": 143}, "structure": {"cell": {"a": 8.092}, "sites": [["Ba", "8c", 0.25, 0.25, 0.25], ["Zn", "4a", 0, 0, 0], ["Os", "4b", 0.5, 0.5, 0.5], ["O", "24e", 0.2613, 0, 0]], "relaxed_in": "r²SCAN", "starting_structure": "a calculated one from the Open Quantum Materials Database"}, "ground_state": {"method": "r²SCAN", "program": "dft", "energy_above_hull_meV_per_atom": 0, "magnetic_order": "ferromagnetic"}, "notes_on_the_results": {"notes": ["With 2% less and more volume (steps of 0.02 in ln V), and the shape and atoms relaxed, in the same magnetic order, the pressure changes by +3.01 and −2.72 GPa, which is a bulk modulus of 143 GPa.", "The integral of the spin density's size, which is 0.21 μB per atom, changes by −0.09% when squeezed and by +0.09% when stretched, so d ln m/d ln V is 0.04. The net moment doesn't change.", "The remaining notes are on the crystal's structure and ground state.", "The Os ions lie on a symmetry axis and, by a rough count from the net moment, may have their d level partly filled. Uniform strains that split it led to no clearly lower state, but no run started from a Jahn–Teller distortion that alternates from ion to ion. So r²SCAN could have missed a gap that needs such a distortion, or an order of the orbitals or charges."]}, "run_times": {"this_property": ["r²SCAN relaxation in a fixed cell, 3 runs (10 atoms, 9×9×9 k-mesh, spin-polarised): from 7 s (1 step) to 14 s (3 steps) on 16 vCPUs (AMD EPYC), summing to 31 s."]}}